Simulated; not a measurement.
{"formula": "CsLiB2Cl8", "space_group": "R-3", "property": "refractive index and optical absorption", "method": {"name": "r²SCAN+rVV10 by independent particles, moved to HSE06's gap, without excitons, local fields, phonons or spin–orbit coupling", "program": "dft", "known_error": "In our tests on 54 crystals with direct gaps over 1.2 eV, it missed the refractive index measured below the gap by 3% on average, while Abbe numbers were about a quarter too high, and absorption near the edge was often only half the measured."}, "notes": ["The onsets rest on HSE06's gap, which is too narrow in such halides, and leave out excitons, which lower a real edge and so take back part of that error. In our tests on five, that gap lay from 1.5 eV under the measured edge of absorption to 0.3 above it.", "Coordinates of k are in the reciprocal axes of the conventional cell.", "The remaining notes are on the crystal's structure and ground state.", "The gap of a halide in r²SCAN+rVV10 is typically 25 to 35% too narrow, by our tests."], "structure": {"cell": {"a": 6.03, "c": 26.511}, "sites": [["Cs", "3a", 0, 0, 0], ["Li", "3b", 0, 0, 0.5], ["B", "6c", 0, 0, 0.2466], ["Cl", "6c", 0, 0, 0.3167], ["Cl", "18f", 0.0044, 0.2954, 0.2242]], "relaxed_in": "r²SCAN+rVV10", "starting_structure": "a calculated one from the Alexandria database"}, "values": {"refractive_index_at_long_wavelengths": 1.7, "electronic_permittivity": 2.9, "refractive_index_at_589_nm": 1.72, "birefringence_at_long_wavelengths": 0.006, "birefringence_at_589_nm": 0.006, "abbe_number": 56, "onset_of_direct_absorption_at_1_per_μm_eV": 7.74, "onset_above_band_gap_eV": 0.04, "onset_of_direct_absorption_at_10_per_μm_eV": 8.0, "direct_absorption_at_589_nm_per_μm": 0, "efficiency_of_an_ideal_solar_cell_0.5_μm_thick_by_direct_absorption_percent": 0.0}, "ground_state": {"method": "r²SCAN+rVV10", "program": "dft", "energy_above_hull_meV_per_atom": 16, "magnetic_order": "none"}, "notes_on_the_results": {"notes": ["Every transition is moved up by 1.03 eV, which makes the least direct gap 7.74 eV, as in HSE06. The band gap in HSE06 is 7.71 eV, and without phonons nothing is absorbed between the two.", "The transition across r²SCAN+rVV10's least direct gap, at a point near k = (0.67, −0.38, 0.33), is weak: its Kane energy 2|p|²/m is 0.24 eV, as a mean over polarisations (0.11 across c and 0.49 along c). The first transition at that point whose mean Kane energy is 1 eV or more lies 0.89 eV higher.", "The polarisations' onsets lie close together: their spread, from where one reaches 1 per μm to where all do, is 0.01 eV.", "Up to 15 eV, the mean ε₂, smoothed by 0.1 eV, has peaks of 5.0 at 9.8 eV and 5.8 at 12.0 eV."]}, "run_times": {"this_property": ["HSE06 single point with band energies (12 atoms, 25 k-points, bands at 6 k-points): 21 s on 16 vCPUs (Intel Xeon).", "r²SCAN+rVV10 single point with independent-particle optics (12 atoms, 81 k-points, 98 bands, k·p interpolation between the k-points): 40 s on 4 vCPUs (Intel Xeon).", "r²SCAN+rVV10 single point with independent-particle optics (12 atoms, 81 k-points, 1 k-point for the optics, 37 empty bands): 39 s on 4 vCPUs (Intel Xeon).", "Together these used 11 vCPU-minutes."]}}